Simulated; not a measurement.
{"formula": "BaCu6As2", "space_group": "P4/mmm", "property": "optical response and colour of a metal", "method": {"name": "r²SCAN", "program": "dft", "known_error": "In our tests on 21 metals, its reflectance near 633 nm missed the measured one by 4 percentage points in the median, but by 19 to 28 in copper, TiN and AuAl₂, and in an earlier test by 38 in VN."}, "notes": ["The spectrum is that of independent particles, without local fields or spin–orbit coupling. The free electrons' damping isn't calculated, but taken as 0.1 eV. The transitions between bands are smeared by 0.1 eV, and their lifetimes, which would smooth peaks and dips, are left out.", "A reflectance is a flat surface's at normal incidence, and the colour is that of its mirror reflection in daylight. They and ε are means over polarisations. The film is free-standing and has that mean ε, and the sunlight is AM1.5G. The sphere is far smaller than the wavelength, and a value for a range is a mean over photon energy.", "r²SCAN puts the filled d bands of Cu too high, so any transitions from them begin too low, in a true metal by some tenths of an eV.", "The lowest plasmon is taken as the first energy at which ε₁ rises through zero with an ε₂ under 2, or under 5 if that zero is sharp. The strongest peak of energy loss can lie far higher. Over 8 eV ε₁ often grazes zero, so the plasmon can be many eV wide, and another zero could have counted. Its energy hasn't been tested against measurement."], "values": {"unscreened_plasma_energy_of_free_electrons_eV": 4.45, "least_unscreened_plasma_energy_over_polarisations_eV": 3.63, "polarisation_of_plasmon_and_onset": "across c", "lowest_plasmon_eV": 12.76, "interband_onset_eV": null, "reflectance_percent": {"450 nm": 41, "550 nm": 48, "633 nm": 47, "650 nm": 46}, "permittivity_at_633_nm": {"ε1": 0.5, "ε2": 14}, "interband_ε2": {"0.5 eV": 10, "0.75 eV": 10, "1 eV": 21, "1.25 eV": 20, "1.5 eV": 16, "2 eV": 13, "3 eV": 8.5, "5 eV": 6.6}, "colour_CIELAB": {"L*": 74, "a*": -3, "b*": 7, "C*": 7}, "sunlight_absorbed_by_an_opaque_piece_percent": 48, "daylight_through_a_10_nm_film_percent": 35, "width_of_hyperbolic_range_eV": 0.0, "absorption_of_a_small_sphere_in_water_um2_per_um3": {"400 to 700 nm": 21, "700 to 1350 nm": 8.9}, "mean_interband_ε2_from_800_to_2500_nm": 16}, "structure": {"cell": {"a": 4.158, "c": 8.801}, "sites": [["Ba", "1a", 0, 0, 0], ["Cu", "1b", 0, 0, 0.5], ["Cu", "1d", 0.5, 0.5, 0.5], ["Cu", "4i", 0, 0.5, 0.3429], ["As", "2h", 0.5, 0.5, 0.2032]], "relaxed_in": "r²SCAN", "starting_structure": "a calculated one from the Materials Project"}, "ground_state": {"method": "r²SCAN", "program": "dft", "energy_above_hull_meV_per_atom": 14, "magnetic_order": "none"}, "notes_on_the_results": {"notes": ["The free electrons' plasma energy is 4.45 eV (4.8 across c and 3.6 along c). The plasmon is given for light polarised across c, where the crystal conducts best. That polarisation's ε₁ first rises through zero at 1.56 eV, but with an ε₂ of 8.3 that is too damped to count as a plasmon. The lowest zero that is sharp, or has little loss, is the plasmon at 12.76 eV.", "Up to 8 eV, the mean ε₂ of the transitions between bands has a local peak of 23 at 1.1 eV. For light polarised across c, the ε₂ of the transitions between bands is already over 1 at 0.3 eV, the lowest energy that is looked at, so no onset is given. A clear window, in which it stays under 1 just above the plasmon, is looked for only where the plasmon lies under 5 eV.", "At 633 nm, by axis, ε is 4.4 + 12i across c and −7.3 + 18i along c. Depending on the polarisation, it reflects 39% across c and 61% along c, a contrast of 22 points.", "Between 0.5 and 5 eV, a small sphere of it in water absorbs with its most prominent peak at 1.47 eV, where its cross-section for each volume is 14 μm² per μm³ and ε is −2.2 + 8.4i for the polarisation that absorbs most. By 5 eV that cross-section has risen further, to 62. The sphere's plasmon needs ε₁ near −3.5 and a small ε₂.", "From 1.57 eV to 3.37 eV, ε₁ is negative for one polarisation and positive for another, and that is the widest of several such stretches. But to count as hyperbolic it has to be larger in size than ε₂ in both, and no such range is 0.05 eV wide. Within that stretch it comes nearest at 1.92 eV, where ε is 4.5 + 11i across c and −7.4 + 18i along c."]}, "run_times": {"this_property": ["r²SCAN single point with independent-particle optics (9 atoms, 384 k-points, 51 empty bands): 32 min on 4 vCPUs (AMD EPYC)."]}}